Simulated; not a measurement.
{"material": "amorphous SiO₂/largely crystalline HfO₂ with an oxide layer of 75% Tc and 25% B", "family": "dipole layers between amorphous silica and largely crystalline hafnia", "design": {"dopant": "B", "codopant": "Tc", "share": 75}, "added_cations_1e14_per_cm2": {"B": 1.81, "Tc": 5.44}, "method": "Learned potentials made this structure. NEP89 quenched the two films, and PET-MAD relaxed them, and then, with every mass set to 25 u, melted the middle of the stack at 5000 K, held it at 3200 K for 4.5 ps, cooled it to 1400 K in 9 ps and then to 100 K, and relaxed it. r²SCAN at 500 eV (PAW, Γ point, dipole correction) then relaxed it for up to 12 steps, towards 0.12 eV/Å. Atoms tagged 0 stayed where the potentials put them, and those tagged 2 moved as one body. The undoped stacks' and crystalline oxides' values were calculated beforehand in the DFT code, with the same PAW files. A threshold shift is the vacuum step of a blank, which is the same stack with a layer of HfO₂, less this stack's. In trials with Tc alone, no chain of bonds joined the silica to the hafnia in 8 of 11 cells. The shift of such a cell is that of two separate faces with the oxide between them, and not of a bonded gate stack.", "check_against_measurements": "This method missed its check: for six elements, differences between mean shifts were 0.32 V off, where 0.25 was allowed and predicting no change gives 0.44. That supports a large change's direction, and not its size. The other quantities are unchecked. No measured shift was compared for B. No measured shift was compared for Tc.", "limits": "There is no silicon channel, gate metal or fixed charge, and the layer was put at the interface by hand. The potentials have no explicit long-range electrostatics. PET-MAD's energies favour large dipoles more than r²SCAN's do, so it probably exaggerates differences between layers. The slab's free faces can set its gap. The melt's height is fixed by an assumed volume for each oxide, which the added thickness mostly repeats.", "note": "This is one small glass. Its step scatters from glass to glass by 0.6 to 1.2 V, depending on the layer, so only the mean of many is a prediction. A state's shares are as the DFT code divides it among the atoms, and another division would give other shares.", "zero_of_the_shifts": "The blank only adds HfO₂ to HfO₂, which should shift nothing, yet its vacuum step lies 0.26 ± 0.05 V from that of the stack with no layer, for an unknown cause. So the zero of these shifts is unsure by about that much, and those from the blank were mostly more negative than the measured ones.", "r2SCAN": {"vacuum_step_hafnia_less_silica_eV": -1.575, "slab_gap_eV": 0.455, "highest_filled_state_shares": {"Si": 0.0, "O": 0.94, "Hf": 0.06, "Tc": 0.0, "B": 0.0}, "lowest_empty_state_shares": {"Si": 0.0, "O": 0.46, "Hf": 0.04, "Tc": 0.5, "B": 0.0}, "threshold_shift_V": 0.179, "largest_force_left_eV_per_angstrom": 0.116, "dopants": {"B": {"effective_coordination_number": 2.96, "oxygen_bond_angstrom": 1.374, "share_of_its_oxygens_on_Si": 0.0, "share_of_its_oxygens_on_Hf": 0.83}, "Tc": {"effective_coordination_number": 4.0, "oxygen_bond_angstrom": 1.733, "share_of_its_oxygens_on_Si": 0.0, "share_of_its_oxygens_on_Hf": 0.54}}, "Si_O_Si_bridges": 48, "oxygens_on_one_Si": 0, "O_O_bonds": 0}, "structure_from_the_learned_potentials": {"cell_angstrom": [10.5, 10.5, 31.0], "elements": "Si O O Si O O O O O O O O O O Si O O O O Si O Si O Si O O O Si O O Si O Si Si O O O O O Si O O Si Si Si Si Si O O O O O O Si Si O O O Si Si Si Si O O O O O O Si Si O O O O Hf O O Hf Hf O O Hf O O O O O Hf Hf O O Hf Hf O O Hf O O O O O Hf O O O Hf Hf Hf O O Hf O O O Hf O O O O O O O O Hf O Hf Hf Hf Hf O O O O O O O O Hf Hf Hf Hf O O O O O Tc O Tc O O O Tc O O Tc B Tc B O O O O O O O O O O O Tc O O O O O", "tags": "10011111001101001000000010101101100110010001010000011001001111001111100122122122222111111222112121112121222112121222112211221121211122121222111111111111111111111111111111111111", "positions_angstrom": [[5.398, 5.215, 9.679], [6.033, 1.217, 6.08], [3.886, 8.082, 8.396], [3.242, 4.334, 11.569], [1.315, 1.169, 11.755], [0.231, 6.641, 11.535], [10.294, 0.39, 9.604], [6.794, 4.548, 10.215], [4.447, 2.524, 7.806], [1.002, 2.716, 5.043], [3.401, 2.842, 12.2], [7.604, 2.17, 10.989], [8.086, 0.843, 7.765], [1.319, 7.862, 9.413], [3.244, 1.565, 8.336], [6.092, 9.52, 7.612], [1.618, 4.475, 11.424], [9.304, 9.105, 7.814], [6.905, 5.936, 5.808], [1.547, 9.244, 5.646], [5.449, 5.414, 8.058], [9.769, 4.477, 8.275], [0.288, 3.91, 7.175], [2.596, 6.413, 5.77], [6.513, 0.031, 12.165], [10.462, 9.365, 5.367], [7.92, 10.134, 10.022], [6.982, 0.121, 6.782], [3.903, 5.57, 12.443], [4.069, 4.373, 10.146], [2.14, 1.703, 5.658], [9.292, 4.318, 11.388], [4.242, 7.027, 11.733], [4.805, 9.402, 8.583], [7.857, 9.764, 5.714], [8.854, 3.369, 9.023], [2.757, 7.614, 11.461], [8.753, 5.523, 7.585], [1.642, 5.239, 5.172], [2.886, 1.483, 11.471], [5.622, 3.816, 5.907], [9.032, 7.354, 5.751], [8.516, 5.862, 6.021], [7.796, 0.593, 11.346], [4.952, 2.414, 6.256], [0.127, 0.202, 11.227], [9.152, 8.893, 6.179], [4.192, 6.049, 5.75], [2.104, 0.169, 5.106], [2.278, 7.878, 5.064], [9.487, 4.816, 5.16], [2.904, 1.79, 9.874], [0.614, 9.198, 11.544], [5.515, 5.344, 6.423], [2.284, 7.912, 8.147], [5.227, 9.531, 10.117], [2.138, 6.531, 7.324], [2.01, 1.713, 7.294], [8.954, 10.379, 8.787], [1.224, 7.816, 11.02], [0.184, 5.111, 10.99], [8.105, 3.61, 10.455], [3.814, 0.082, 8.174], [1.738, 9.137, 7.25], [0.183, 5.2, 9.38], [9.258, 0.485, 12.068], [5.186, 6.644, 10.452], [3.842, 0.257, 11.94], [5.136, 9.787, 11.708], [0.465, 4.179, 5.585], [3.65, 2.209, 5.308], [4.974, 8.319, 12.431], [7.218, 10.102, 25.891], [1.97, 3.091, 25.908], [10.243, 8.63, 21.541], [1.971, 10.096, 25.896], [4.414, 6.588, 25.957], [4.932, 2.495, 20.321], [5.843, 3.092, 24.417], [9.658, 3.095, 25.954], [7.218, 3.099, 25.884], [0.598, 10.097, 24.424], [9.66, 6.599, 25.948], [1.22, 0.853, 20.166], [3.194, 2.948, 21.645], [0.557, 10.221, 22.376], [5.916, 2.992, 22.194], [2.226, 0.964, 21.862], [7.942, 9.469, 19.157], [1.97, 6.599, 25.907], [4.414, 3.086, 25.952], [0.6, 3.098, 24.433], [10.225, 4.941, 21.483], [0.894, 3.261, 22.143], [9.983, 4.846, 24.139], [5.079, 7.565, 18.614], [2.007, 8.344, 23.945], [3.434, 6.232, 18.264], [6.276, 4.221, 20.059], [6.022, 10.286, 22.232], [7.255, 8.346, 23.94], [10.375, 8.176, 16.497], [9.981, 8.348, 24.133], [0.11, 6.723, 22.271], [2.01, 4.849, 23.952], [8.513, 8.347, 25.522], [3.262, 1.339, 25.53], [4.533, 9.407, 20.985], [3.705, 9.263, 18.878], [7.256, 4.854, 23.935], [2.085, 6.623, 19.755], [4.413, 10.089, 25.955], [8.94, 8.0, 20.134], [9.66, 10.097, 25.947], [8.51, 1.346, 25.518], [7.253, 1.347, 23.933], [3.199, 9.844, 22.304], [8.387, 0.466, 17.662], [9.982, 1.35, 24.134], [4.727, 1.34, 24.133], [2.033, 5.025, 21.094], [6.177, 5.788, 14.747], [4.732, 4.843, 24.142], [3.262, 8.338, 25.53], [8.754, 8.059, 17.705], [8.617, 6.323, 18.851], [8.51, 4.846, 25.522], [7.492, 1.111, 21.82], [5.844, 10.092, 24.422], [6.628, 1.451, 20.112], [3.834, 3.511, 18.897], [3.606, 10.115, 16.255], [2.006, 1.351, 23.945], [4.73, 8.34, 24.139], [0.075, 5.706, 19.693], [7.22, 6.598, 25.901], [6.244, 8.821, 19.918], [0.601, 6.597, 24.43], [5.849, 6.593, 24.427], [3.265, 4.84, 25.535], [1.876, 10.138, 18.835], [2.697, 5.529, 15.538], [8.343, 5.567, 20.836], [4.39, 7.518, 16.477], [8.252, 1.566, 15.092], [8.721, 10.309, 20.927], [2.764, 6.888, 16.48], [5.066, 1.38, 17.842], [2.819, 3.0, 17.53], [6.146, 9.208, 17.484], [3.904, 0.819, 20.434], [9.948, 6.452, 15.583], [6.96, 4.57, 21.63], [0.088, 1.706, 16.255], [5.934, 0.543, 15.37], [9.248, 0.716, 16.126], [9.255, 5.376, 16.004], [6.904, 4.27, 14.851], [2.142, 3.804, 21.693], [1.464, 3.992, 17.53], [6.292, 3.476, 16.204], [8.465, 3.39, 21.889], [6.572, 3.404, 13.448], [1.857, 8.094, 15.579], [1.309, 7.121, 17.747], [3.956, 7.388, 20.471], [8.982, 5.14, 17.307], [6.653, 6.424, 18.647], [0.415, 9.757, 17.632], [9.58, 9.679, 15.291], [5.16, 0.041, 16.764], [8.724, 4.51, 15.024], [1.255, 8.449, 20.211], [6.055, 5.936, 22.132], [3.562, 3.136, 16.038], [2.294, 1.362, 17.729]]}, "structure_after_r2SCAN": {"cell_angstrom": [10.5, 10.5, 31.0], "elements": "Si O O Si O O O O O O O O O O Si O O O O Si O Si O Si O O O Si O O Si O Si Si O O O O O Si O O Si Si Si Si Si O O O O O O Si Si O O O Si Si Si Si O O O O O O Si Si O O O O Hf O O Hf Hf O O Hf O O O O O Hf Hf O O Hf Hf O O Hf O O O O O Hf O O O Hf Hf Hf O O Hf O O O Hf O O O O O O O O Hf O Hf Hf Hf Hf O O O O O O O O Hf Hf Hf Hf O O O O O Tc O Tc O O O Tc O O Tc B Tc B O O O O O O O O O O O Tc O O O O O", "tags": "10011111001101001000000010101101100110010001010000011001001111001111100122122122222111111222112121112121222112121222112211221121211122121222111111111111111111111111111111111111", "positions_angstrom": [[5.394, 5.212, 9.674], [6.033, 1.217, 6.08], [3.886, 8.082, 8.396], [3.229, 4.333, 11.556], [1.309, 1.165, 11.758], [0.224, 6.64, 11.537], [10.288, 0.392, 9.604], [6.788, 4.545, 10.204], [4.447, 2.524, 7.806], [1.002, 2.716, 5.043], [3.386, 2.846, 12.203], [7.593, 2.165, 10.974], [8.086, 0.843, 7.765], [1.321, 7.864, 9.417], [3.244, 1.565, 8.336], [6.092, 9.52, 7.612], [1.608, 4.471, 11.411], [9.304, 9.105, 7.814], [6.905, 5.936, 5.808], [1.547, 9.244, 5.646], [5.449, 5.414, 8.058], [9.769, 4.477, 8.275], [0.288, 3.91, 7.175], [2.596, 6.413, 5.77], [6.511, 0.023, 12.156], [10.462, 9.365, 5.367], [7.917, 10.127, 10.013], [6.982, 0.121, 6.782], [3.881, 5.57, 12.434], [4.063, 4.369, 10.141], [2.14, 1.703, 5.658], [9.279, 4.315, 11.382], [4.23, 7.026, 11.727], [4.805, 9.402, 8.583], [7.857, 9.764, 5.714], [8.858, 3.361, 9.018], [2.746, 7.622, 11.472], [8.753, 5.523, 7.585], [1.642, 5.239, 5.172], [2.879, 1.486, 11.468], [5.622, 3.816, 5.907], [9.032, 7.354, 5.751], [8.516, 5.862, 6.021], [7.788, 0.59, 11.328], [4.952, 2.414, 6.256], [0.12, 0.201, 11.221], [9.152, 8.893, 6.179], [4.192, 6.049, 5.75], [2.104, 0.169, 5.106], [2.278, 7.878, 5.064], [9.487, 4.816, 5.16], [2.897, 1.791, 9.875], [0.596, 9.196, 11.548], [5.515, 5.344, 6.423], [2.284, 7.912, 8.147], [5.227, 9.526, 10.118], [2.138, 6.531, 7.324], [2.01, 1.713, 7.294], [8.953, 10.377, 8.78], [1.215, 7.816, 11.019], [0.172, 5.112, 10.988], [8.099, 3.606, 10.44], [3.814, 0.082, 8.174], [1.738, 9.137, 7.25], [0.173, 5.205, 9.381], [9.248, 0.49, 12.057], [5.18, 6.637, 10.455], [3.838, 0.259, 11.936], [5.128, 9.785, 11.701], [0.465, 4.179, 5.585], [3.65, 2.209, 5.308], [4.96, 8.322, 12.433], [7.173, 10.356, 25.545], [1.925, 3.345, 25.562], [10.251, 8.884, 21.204], [1.925, 10.349, 25.55], [4.368, 6.842, 25.611], [4.957, 2.769, 20.019], [5.797, 3.345, 24.071], [9.612, 3.348, 25.608], [7.172, 3.352, 25.538], [0.552, 10.35, 24.078], [9.614, 6.852, 25.602], [1.245, 1.159, 19.834], [3.213, 3.229, 21.324], [0.545, 10.487, 22.026], [5.979, 3.286, 21.876], [2.229, 1.229, 21.538], [7.956, 9.769, 18.822], [1.925, 6.852, 25.561], [4.368, 3.34, 25.606], [0.554, 3.351, 24.087], [10.224, 5.173, 21.149], [0.906, 3.514, 21.801], [9.937, 5.099, 23.793], [5.122, 7.825, 18.279], [1.961, 8.597, 23.598], [3.45, 6.507, 17.915], [6.217, 4.608, 19.814], [6.021, 10.586, 21.88], [7.209, 8.599, 23.593], [10.426, 8.59, 16.122], [9.936, 8.601, 23.787], [0.12, 6.973, 21.913], [1.964, 5.102, 23.605], [8.467, 8.6, 25.175], [3.217, 1.592, 25.184], [4.563, 9.686, 20.634], [3.746, 9.53, 18.546], [7.211, 5.107, 23.589], [2.127, 6.905, 19.424], [4.368, 10.342, 25.609], [8.978, 8.286, 19.76], [9.614, 10.35, 25.601], [8.464, 1.6, 25.172], [7.208, 1.6, 23.587], [3.171, 10.081, 21.912], [8.413, 0.828, 17.404], [9.936, 1.603, 23.788], [4.681, 1.593, 23.787], [2.014, 5.278, 20.727], [6.022, 6.112, 14.475], [4.686, 5.096, 23.796], [3.217, 8.592, 25.184], [8.812, 8.376, 17.342], [8.684, 6.646, 18.446], [8.464, 5.099, 25.176], [7.51, 1.405, 21.496], [5.798, 10.346, 24.076], [6.653, 1.763, 19.786], [3.944, 3.796, 18.566], [3.809, 10.426, 15.815], [1.961, 1.604, 23.599], [4.684, 8.593, 23.793], [-0.009, 5.9, 19.339], [7.174, 6.851, 25.555], [6.275, 9.067, 19.6], [0.555, 6.85, 24.084], [5.803, 6.846, 24.081], [3.22, 5.093, 25.189], [1.929, 10.439, 18.532], [2.682, 5.875, 15.229], [8.302, 5.974, 20.67], [4.448, 7.797, 16.155], [8.398, 2.103, 14.911], [8.705, 10.578, 20.603], [2.798, 7.241, 16.156], [5.186, 1.664, 17.476], [2.928, 3.285, 17.196], [6.234, 9.492, 17.185], [3.935, 1.104, 20.098], [9.998, 6.918, 15.126], [6.964, 4.947, 21.327], [0.178, 2.127, 16.186], [6.213, 0.837, 15.046], [9.337, 1.171, 15.92], [9.265, 5.859, 15.519], [6.86, 4.652, 14.568], [2.147, 4.067, 21.35], [1.567, 4.262, 17.261], [6.43, 3.89, 16.008], [8.491, 3.716, 21.504], [6.46, 3.705, 13.238], [1.921, 8.462, 15.249], [1.33, 7.449, 17.412], [3.972, 7.637, 20.117], [9.038, 5.583, 16.829], [6.704, 6.668, 18.344], [0.454, 10.105, 17.345], [9.674, 10.176, 15.009], [5.336, 0.349, 16.382], [8.657, 5.054, 14.539], [1.273, 8.708, 19.878], [5.972, 6.263, 21.865], [3.653, 3.472, 15.704], [2.451, 1.632, 17.395]]}, "run_times": ["melt and quench of 2 cells with the learned potential PET-MAD, 64 runs (176 atoms): 3,810 to 7,221 s each on 4 vCPUs (AMD EPYC).", "r²SCAN relaxation, 127 runs (176 atoms): 197 to 989 s each on 16 vCPUs (AMD EPYC, Intel Xeon).", "HSE06 single point, 3 runs (176 atoms): 1,290 to 1,454 s each on 16 vCPUs (AMD EPYC, Intel Xeon)."]}